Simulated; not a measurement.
{"fragment": "CH3C(O)CHC(CH2)O", "formula": "C5H6O2", "face": "θ-CuAl₂(101)", "about": "Part of a network of reactions for the thermal atomic layer deposition of CuAl2 on itself. The slab was cut from the crystal at rev-vdW-DF2's lattice (a = 6.044, c = 4.870 Å), and is 6.3 Å thick, with its lowest 42% of atoms held and Al and Cu outermost. In rev-vdW-DF2 its surface energy is 20% above that of the lowest face that was tried, (001), at chemical potentials midway between those of the film's equilibria with its two neighbouring solids. In rev-vdW-DF2's tests of this slab with Cl, CO and an adatom, a finer k-mesh than the energies' moved an energy of adsorption by up to 0.03 eV (2.5%), a wider cell (where the site was the same) by 0.01 eV (1.1%), and more held layers by 0.11 eV (10.4%), where the percentages are of those energies' mean size. By rev-vdW-DF2's static energies this ending would take up more Al even at the film's Al-poor limit, so a lone fragment here binds to a face that would probably be partly covered. The film is taken to be this form of the crystal, though it may grow in another, or be amorphous.", "method": "Plane-wave PAW DFT. rev-vdW-DF2 made the structures and vibrations, from starts that learned potentials proposed, and r²SCAN+rVV10, optB88-vdW and RPBE are single points on those structures. optB88-vdW is close kin to rev-vdW-DF2, so their agreement shows little, and RPBE has no dispersion, so it binds large fragments too weakly. A star marks what is adsorbed. Each fragment is alone in its cell on a clean face, where a film that grows is crowded and rough. Energies are electronic, with no zero-point energy unless they say so. The slab is Al48Cu24, with its lowest 30 atoms held, in a cell of 1.41 nm² by 22.5 Å, with a dipole correction. Its k-mesh is 2×2 shifted for structures and 3×3 shifted for energies, which are extrapolated from a Gaussian smearing of 0.2 eV. Each energy had a search for lower electronic states. rev-vdW-DF2's also tested for a magnet, and the other methods have spin only where it found one. Free molecules and solids were relaxed in rev-vdW-DF2 too, in cells and meshes of their own, and each method has one cutoff for them and the slab. Atoms count as bonded within 1.22 times the sum of their covalent radii plus 0.1 Å, and hollows of different stacking aren't told apart. Wavenumbers are with the slab held still, so by the reduced mass the stretch of a bond to one of its atoms is too low, by up to about half where that atom is much the lighter.", "search": "The learned potential PET-MAD relaxed 112 starts, which were made by docking it at random sites. It then tried 96 changes to the lowest. Another learned potential relaxed 144 more starts. DFT relaxed 5 of the proposed structures.", "known_errors": ["Against 9 binding energies of H, O and small molecules on Ru, Rh and Ir, derived from measurements, the mean absolute error was 0.33 eV (29% of the mean size) in rev-vdW-DF2, 0.49 (43%) in r²SCAN+rVV10, 0.33 (29%) in optB88-vdW and 0.29 (25%) in RPBE. In rev-vdW-DF2, all of them were too strong. RPBE's error is mostly that of NH₃ and two alkanes, which it binds too weakly or not at all. In rev-vdW-DF2, 7 differences between them of over 0.2 eV (0.61 on average) were 25% off, and 100% had the right sign. So rev-vdW-DF2 missed our pass mark (0.2 eV and 25%, with differences under 50% off and 85% right in sign). Trends between faces are barely tested. No measured case had a halogen, a precursor or a large ligand, or was on Mo or a compound.", "A random 75 early fragments were searched again, about three times as hard and from another seed. In rev-vdW-DF2 that found a state over 0.1 eV lower (3% of a mean formation energy) in 6 of them, by at most 0.8 eV. The larger ones among them had had about 50 to 65 starts on PET-MAD, where later ones have 112."], "first_starts_that_became_something_else_on_PET-MAD": {"CH3C(O)CHCCH2* + O*": 2, "CH3CCHC(CH2)O* + O*": 1}, "formation_energy_eV": {"reaction": "5 CH4(g) + 2 H2O(g) → CH3C(O)CHC(CH2)O* + 9 H2(g)", "rev-vdW-DF2": 3.72, "r²SCAN+rVV10": 4.31, "optB88-vdW": 3.48, "RPBE": 5.88, "range": "2.40 eV, 55% of their mean size (0.83 eV without RPBE)", "signs": "agree"}, "in_rev-vdW-DF2": {"bonded": "C to 1 Al; O to 2 Al; C to 1 Cu; O to 1 Al", "bonds_to_the_slab_Å": {"C1–Al(s)": [2.16], "O5–Al(s)": [1.95, 2.12], "C6–Cu(s)": [2.27], "O13–Al(s)": [1.82]}, "own_bonds_Å": {"C1–C4": 1.43, "C4–O5": 1.34, "C4–C6": 1.43, "C6–C8": 1.42, "C8–C9": 1.5, "C8–O13": 1.31}, "bader_charge_e": -1.86, "bader_charges_e": {"C1": -0.48, "C4": 0.58, "O5": -1.41, "C6": -0.12, "C8": 0.67, "C9": 0.02, "O13": -1.32}, "work_function_eV": {"clean": 4.6, "with_it": 4.01}, "d_band_centre_of_the_bonded_atoms_when_clean_eV": -3.3, "largest_move_of_a_slab_atom_Å": 0.65, "poses_and_their_eV_above_it_on_the_structures_mesh": [["C to 1 Al; O to 2 Al; C to 1 Cu; O to 1 Al", 0.0], ["C to 1 Cu; O to 1 Al (×2)", 0.05], ["C to 1 Al; O to 1 Al (×2); C to 1 Cu", 0.31]], "structure_Å": "C1 0.00 0.00 1.86; H2 0.39 -0.85 2.43; H3 -0.94 0.39 2.26; C4 0.96 1.03 1.59; O5 0.52 2.17 1.04; C6 2.36 0.90 1.87; H7 2.65 -0.02 2.38; C8 3.22 2.01 2.05; C9 4.46 1.89 2.88; H10 4.74 0.85 3.05; H11 5.29 2.44 2.40; H12 4.27 2.38 3.85; O13 2.94 3.21 1.60; Al(s) -0.86 -0.68 0.00; Al(s) -0.89 2.32 -0.53; Al(s) 1.82 3.33 0.17; Cu(s) 3.13 0.57 -0.24"}, "run_times": ["a search for a fragment's poses with the learned potential PET-MAD (85 atoms): 1,259 s on 16 vCPUs (Intel Xeon).", "relaxations with a learned potential, and not DFT (85 atoms): 31 s on one shared H100.", "rev-vdW-DF2 relaxation of a slab, 6 runs (72 to 85 atoms): 53 to 283 s each on 16 vCPUs (AMD EPYC, Intel Xeon).", "rev-vdW-DF2 single point on a slab, with a search for lower electronic states, 4 runs (72 to 85 atoms): 18 to 672 s each on 16 vCPUs (AMD EPYC, Intel Xeon).", "r²SCAN+rVV10 single point on a slab, with a search for lower electronic states, 2 runs (72 to 85 atoms): 152 to 172 s each on 16 vCPUs (AMD EPYC, Intel Xeon).", "optB88-vdW single point on a slab, with a search for lower electronic states, 2 runs (72 to 85 atoms): 28 to 48 s each on 16 vCPUs (AMD EPYC).", "RPBE single point on a slab, with a search for lower electronic states, 2 runs (72 to 85 atoms): 21 to 59 s each on 16 vCPUs (AMD EPYC, Intel Xeon).", "rev-vdW-DF2 force constants of an adsorbate by finite differences in the DFT code, 3 runs (85 atoms): 313 to 651 s each on 16 vCPUs (AMD EPYC, Intel Xeon)."]}